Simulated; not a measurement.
{"formula": "ZnIn2Te2S2", "space_group": "C2", "property": "relaxed structure and formation energy", "method": {"name": "r²SCAN+rVV10", "program": "dft"}, "notes": ["A learned potential took the relaxation's first steps, and DFT finished it. No distortion of lower symmetry was looked for, except any that an order of spins or orbitals brings, so the crystal may be unstable against one.", "The values with spin–orbit coupling rest on a further run, with no atom moved. All the others leave it out.", "The hull is built from a list of measured and predicted phases of these elements, in the same method. Most of those were relaxed by a learned potential and then loosely by DFT, which in a few left the potential's cell as it was.", "A label such as In1 counts that element's sites, in the structure's order.", "The formation energy is relative to hcp Zn, fcc In, trigonal Te and orthorhombic S₈.", "Our list of phases has no other structure of this formula, so none was compared.", "Without spin–orbit coupling, a narrow gap in r²SCAN+rVV10 of a compound of Sb, Te, Hg or Tl can be too wide as well as too narrow."], "values": {"formation_energy_eV_per_atom": -0.6, "energy_above_hull_meV_per_atom": 64, "cohesive_energy_eV_per_atom": 3.19, "band_gap_eV": 1.08, "gap_is_direct": true, "least_direct_gap_eV": 1.08, "density_g_per_cm3": 5.07, "volume_Å3_per_atom": 28.72, "magnetic_order": "none", "formation_energy_with_spin_orbit_eV_per_atom": -0.597, "band_gap_with_spin_orbit_eV": 1.01, "least_direct_gap_with_spin_orbit_eV": 1.01, "dimensions_of_bonding": 3, "is_polar": true, "nearest_neighbours_Å": {"Zn–S": 2.37, "In–S": 2.5, "Zn–Te": 2.65}, "neighbours": {"Zn": "2 S at 2.37 Å (113° apart) and 2 Te at 2.65 Å [ZnS₂Te₂ tetrahedron, angles 101 to 115°]", "In1": "2 S at 2.53 Å and 2 Te at 2.78 Å [InS₂Te₂ tetrahedron, angles 104 to 114°]", "In2": "2 S at 2.50 Å and 2 Te at 2.75 Å [InS₂Te₂ tetrahedron, angles 105 to 118°]", "Te": "1 Zn at 2.65 Å and 2 In at 2.75 and 2.78 Å", "S": "1 Zn at 2.37 Å and 2 In at 2.50 and 2.53 Å"}, "shortest_distances_of_other_pairs_Å": {"Zn–In": 3.92, "In–In": 3.99}, "lowest_mixture_of_other_formulas": [{"formula": "In2Te3", "space_group": "Cc", "share_of_atoms": 0.476, "formation_energy_eV_per_atom": -0.42, "structure_is_from": "our own calculations"}, {"formula": "ZnIn2S4", "space_group": "Fd-3m", "share_of_atoms": 0.333, "formation_energy_eV_per_atom": -0.838, "structure_is_from": "the Materials Project"}, {"formula": "ZnS", "space_group": "F-43m", "share_of_atoms": 0.191, "formation_energy_eV_per_atom": -0.973, "structure_is_from": "the Materials Project"}], "energy_above_that_mixture_meV_per_atom": 64}, "structure": {"cell": {"a": 8.179, "b": 11.522, "c": 5.893, "beta": 133.61}, "sites": [["Zn", "2a", 0, 0, 0], ["In", "2a", 0, 0.5071, 0], ["In", "2b", 0, 0.7756, 0.5], ["Te", "4c", 0.204, 0.1469, 0.4742], ["S", "4c", 0.2437, 0.8869, 0.004]], "relaxed_in": "r²SCAN+rVV10", "before_relaxation": {"source": "a calculated one from the Open Quantum Materials Database", "space_group": "C2", "cell": {"a": 8.24, "b": 11.773, "c": 5.95, "beta": 133.31}, "sites": [["Zn", "2a", 0, 0, 0], ["In", "2a", 0, 0.505, 0], ["In", "2b", 0, 0.7738, 0.5], ["Te", "4c", 0.2039, 0.1451, 0.4766], ["S", "4c", 0.2421, 0.8856, 0.0016]]}}, "notes_on_the_results": {"notes": ["Through its 2 Te and 2 S, Zn shares corners with 8 In. Through its 2 Te and 2 S, each In shares corners with 4 Zn and 4 In (In–S/Te–In 101 to 105°).", "No moments survive from a start with parallel spins.", "The band gap is direct, at Γ."], "on_the_method": {"known_error": "On compounds with a large volume per atom in our tests, it missed measured formation enthalpies by 0.06 eV per atom and volumes by 1.7% on average. Its competing phases and elements may have used any of our builds. Put on one zero, their energies agreed within 0.13 meV per atom in nine of ten, but about one magnetic run in fifty ended in another state."}}, "run_times": {"relaxation_and_ground_state": ["The learned potential PET-MAD, first guess at the structure, which DFT may not use (7 atoms): 16 s on 4 vCPUs (AMD EPYC).", "r²SCAN+rVV10 single point, 3 runs (7 atoms): from 7 s (32 k-points) to 19 s (200 k-points) on 4 vCPUs (AMD EPYC), summing to 41 s.", "r²SCAN+rVV10 relaxation (7 atoms, 48 k-points, 6 steps): 23 s on 4 vCPUs (AMD EPYC).", "r²SCAN+rVV10 single point with band energies (7 atoms, 48 k-points, bands at 109 k-points): 9 s on 16 vCPUs (AMD EPYC).", "r²SCAN+rVV10 single point with band energies (7 atoms, 48 k-points, bands at 26 k-points): 12 s on 4 vCPUs (AMD EPYC).", "r²SCAN+rVV10+SOC single point with band energies (7 atoms, 32 k-points, bands at 9 k-points): 8 s on 16 vCPUs (AMD EPYC).", "Together these used 11 vCPU-minutes."]}}